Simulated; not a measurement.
{"title": "On SnF₄(001), one Sn atom takes 1 Me₂amd in exchange for the surface's halide", "sort": "ligand exchange", "process": "A model of a step in thermal atomic layer etching. Materials and reagents are varied systematically, so this pair needn't be a known or workable etch.", "surface": "SnF₄(001). The reacting atom is one of the top Sn atoms, chosen for its low coordination. It starts with 6 F as neighbours, of which 2 F are terminal.", "notation": "Each energy is that of its equation's right side less the left, so it's negative where energy is released. What isn't in square brackets is a gas. Me₂amd is N,N'-dimethylacetamidinate.", "series": [{"series": "On fluorides and fluorinated surfaces, a metal atom takes 1 Me₂amd in exchange for the surface's halide", "what_changes": "the surface", "here": "SnF₄(001)"}, {"series": "On SnF₄(001), one Sn atom takes 1 of an anionic ligand in exchange for the surface's halide", "what_changes": "the ligand", "here": "Me₂amd"}, {"series": "On SnF₄(001), one Sn atom takes one Me₂amd after another", "what_changes": "their number", "here": 1}], "method": {"slab": "The slab was cut from the crystal, at r²SCAN+rVV10's lattice, as a stoichiometric and nonpolar one whose ending the learned potential PET-MAD chose. Both its sides were relaxed in r²SCAN+rVV10 before its lowest atoms were held. For this record DFT relaxed all but the 40 held atoms of the slab's 150 (Sn₃₀F₁₂₀), in a periodic cell of 12.84 by 12.84 Å at 90° (1.65 nm²) that is 30 Å high.", "dft": "Plane-wave PAW DFT in our DFT code, with a cutoff of 570 eV (around which the plane waves fade out), the Γ point alone, Gaussian smearing of 0.02 eV and a dipole correction. Each gas is one molecule in a box, at the same cutoff. Structures were converged on r²SCAN+rVV10's own forces, to 0.03 eV/Å unless a doubt says otherwise, by our optimiser, in which a learned potential only chooses the next point. Each energy is then a single point with a search for lower electronic states, magnetic ones included. The values in HSE06-D3(BJ), rev-vdW-DF2, RPBE and ωB97M-V are such single points on r²SCAN+rVV10's structures, and not those methods' own minima or saddles. RPBE has no dispersion term, so can put a state that dispersion binds, as it does a large adsorbed molecule, far too high.", "search": "Each changed surface was searched with the potential PET-MAD-S 1.6, learned from r²SCAN without spin, with D3(BJ) added, in 144 to 480 relaxations from random starts, short hot dynamics, ligands placed anew and hops of anions. Only forms in which every ligand is whole and bonded to the reacting atom, and no other metal atom has moved by over 1.6 Å, were counted. Those counts include a deeper search, from new starts and with more moves of anions, for the surface without its Sn atom and 4 F. The vacancy was also searched without the limit on moves, which gained 0.1 eV at most. Molecules' shapes and spins were searched with the learned potential OrbMol-v2. DFT relaxed the lowest one or few of each, and its own lowest is given. A lower form may exist.", "crystal": "The bulk crystal is SnF₄ in the space group I4/mmm, relaxed in r²SCAN+rVV10, with a 6×6×7 mesh of k-points."}, "known_errors": ["This sort missed our check against the temperatures at which chlorosilanes and TiCl₄ begin to etch fluoride powders, which tests only an order. Over 17 cases, the energy of an atom's whole removal from one flat face in r²SCAN+rVV10 put 28 of 38 like pairs (74%) in the measured order, where the mark was 75% and chance gives 50%. Those cases rest on seven slabs, and no other ligand or sort of surface was tested.", "A search with twice the effort and another seed led DFT to a form of one of the changed surfaces over 0.1 eV lower in 11 of 46 repeated cases (by up to 1.33 eV). Those repeats were made without any deeper search. On halides, slabs with 1.5 to 2.1 times the atoms changed 12 cases' energies by 0.076 eV on average (2.1% of their mean size), and by at most 0.22. VASP, on the same structures and where it found the same total moments, changed 26 cases' energies by 0.035 eV on average (1.3% of their mean size), and by at most 0.18. A finer k-mesh changed 24 cases' energies by 0.007 eV on average (0.2% of their mean size), and by at most 0.08.", "With two or more ligands on the atom, one search alone can miss a far lower form. ", "Molecules and crystals passed our check of the changes between like cases, against measured or tabulated enthalpies, which include the vibrations that these energies lack. r²SCAN+rVV10's mean errors, with their shares of the enthalpies' mean size, were 0.17 eV (5%) for 19 sublimations of halides, 0.10 eV (9%) for 13 gaseous dimers and adducts, 0.31 eV (33%) for 9 gas reactions that each exchange two to four F for Cl (half of it from InF₃ alone) and 0.33 eV (35%) for 4 reactions that form gaseous acetylacetonates. In the first two groups its values mostly lie above the enthalpies. On r²SCAN+rVV10's structures the four shares were 4, 8, 50 and 52% in HSE06-D3(BJ); 11, 10, 39 and 46% in rev-vdW-DF2; 43, 42, 41 and 53% in RPBE; 4, 5, 35 and 24% in ωB97M-V.", "Energies are electronic ones, extrapolated to no smearing, with no zero-point, thermal or entropy terms and no spin–orbit coupling. They hold for this slab and coverage, and the slab's size wasn't varied for this case.", "These are differences between minima. No barrier was calculated, nor any decomposition of the ligands, and each gas is the one written molecule, though some would condense or form larger ones."], "values": [{"quantity": "energy to take up the last ligand from its acid", "definition": "[the starting surface] + H(Me₂amd) → [the surface with 1 Me₂amd on its Sn atom and 1 F fewer] + HF", "eV": {"r²SCAN+rVV10": -0.8, "HSE06-D3(BJ)": -0.8, "rev-vdW-DF2": -0.76, "RPBE": 0.15}, "agreement": "The 3 methods with dispersion agree on the sign, and span 0.04 eV, or 5% of r²SCAN+rVV10's value. RPBE, without dispersion, has the opposite sign to r²SCAN+rVV10."}, {"quantity": "energy for the atom to leave with its ligands", "definition": "[the surface with 1 Me₂amd on its Sn atom and 1 F fewer] → [the surface without its Sn atom and 4 F] + SnF₃(Me₂amd)", "eV": {"r²SCAN+rVV10": 4.69, "HSE06-D3(BJ)": 4.14, "rev-vdW-DF2": 3.4, "RPBE": 0.92}, "agreement": "The 3 methods with dispersion agree on the sign, and span 1.29 eV, or 28% of r²SCAN+rVV10's value. RPBE, without dispersion, has the same sign as r²SCAN+rVV10."}, {"quantity": "energy for the atom to leave as its plain halide", "definition": "[the starting surface] → [the surface without its Sn atom and 4 F] + SnF₄", "eV": {"r²SCAN+rVV10": 4.56, "HSE06-D3(BJ)": 4.04, "rev-vdW-DF2": 3.28, "RPBE": 1.47, "ωB97M-V": 4.3}, "agreement": "The 4 methods with dispersion agree on the sign, and span 1.28 eV, or 28% of r²SCAN+rVV10's value. RPBE, without dispersion, has the same sign as r²SCAN+rVV10."}, {"quantity": "energy of the whole removal from this site", "definition": "[the starting surface] + H(Me₂amd) → [the surface without its Sn atom and 4 F] + SnF₃(Me₂amd) + HF", "eV": {"r²SCAN+rVV10": 3.89, "HSE06-D3(BJ)": 3.34, "rev-vdW-DF2": 2.64, "RPBE": 1.06, "ωB97M-V": 3.65}, "agreement": "The 4 methods with dispersion agree on the sign, and span 1.25 eV, or 32% of r²SCAN+rVV10's value. RPBE, without dispersion, has the same sign as r²SCAN+rVV10."}, {"quantity": "energy of the whole removal from the bulk crystal", "definition": "[one Sn atom's share of the bulk crystal] + H(Me₂amd) → SnF₃(Me₂amd) + HF", "eV": {"r²SCAN+rVV10": 1.46, "HSE06-D3(BJ)": 1.04, "rev-vdW-DF2": 0.83, "RPBE": -0.11, "ωB97M-V": 1.31}, "agreement": "The 4 methods with dispersion agree on the sign, and span 0.63 eV, or 43% of r²SCAN+rVV10's value. RPBE, without dispersion, has the opposite sign to r²SCAN+rVV10."}], "states": {"about": "All of these are r²SCAN+rVV10's, unless a key names another method. An atom's number is its place in the cell, and a bonded neighbour is any atom within about 1.3 times the sum of the covalent radii. A slab's gap and edges are those of the whole thin slab at its k-points, surface states and underside included, so they aren't the material's own. Where a molecule has no bound empty level, its LUMO is a state of its box. The dipole is the whole cell's, and is positive where its positive end is on top. Numbers differ from state to state. Positions are those of the reacting atom, its ligands and their bonded neighbours, or of the atoms around a vacancy, with the vacuum along +z.", "each": [{"state": "the starting surface", "formula": "Sn₃₀F₁₂₀", "bonded_neighbours_Å": {"Sn13": "F79 1.87, F80 1.89, F78 2.03, F83 2.03, F117 2.03, F92 2.03"}, "bonds_that_tie_it_to_the_surface_Å": {"Sn13": [2.03, 2.03, 2.03, 2.03]}, "bader_charges_e": {"Sn13": 2.87}, "gap_eV": {"r²SCAN+rVV10": 4.47, "HSE06-D3(BJ)": 5.94}, "band_edges_from_the_vacuum_eV": {"r²SCAN+rVV10": {"highest_filled": -11.32, "lowest_empty": -6.85}, "HSE06-D3(BJ)": {"highest_filled": -12.55, "lowest_empty": -6.61}}, "dipole_e_Å": 0.0, "positions_Å": "Sn13 6.42 0.00 15.54; F78 7.06 1.93 15.56; F79 6.42 0.00 17.41; F80 6.42 0.00 13.65; F83 8.35 -0.64 15.56; F92 5.78 -1.93 15.56; F117 4.49 0.64 15.56"}, {"state": "the surface with 1 Me₂amd on its Sn atom and 1 F fewer", "formula": "Sn₃₀C₄H₉N₂F₁₁₉", "bonded_neighbours_Å": {"Sn13": "F80 1.91, F83 2.13, F79 2.13, F92 2.14, F78 2.14, N150 2.14, N154 2.14, C152 2.58"}, "bonds_that_tie_it_to_the_surface_Å": {"Sn13": [2.13, 2.13, 2.14, 2.14]}, "ligands'_bonds_to_metal_atoms_Å": ["Me₂amd: N150–Sn13 2.14, N154–Sn13 2.14"], "rise_from_its_starting_place_Å": 0.43, "bader_charges_e": {"Sn13": 2.65, "N150": -1.33, "N154": -1.33, "sum over the ligands": -0.26}, "gap_eV": {"r²SCAN+rVV10": 0.9, "HSE06-D3(BJ)": 1.8}, "band_edges_from_the_vacuum_eV": {"r²SCAN+rVV10": {"highest_filled": -6.31, "lowest_empty": -5.41}, "HSE06-D3(BJ)": {"highest_filled": -6.95, "lowest_empty": -5.15}}, "dipole_e_Å": 1.32, "positions_Å": "Sn13 6.42 0.00 15.97; F78 7.20 1.95 15.57; F79 4.39 0.52 15.57; F80 6.42 0.00 14.05; F83 8.45 -0.53 15.57; F92 5.64 -1.95 15.58; N150 5.93 0.98 17.80; C151 5.33 2.19 18.31; C152 6.42 0.00 18.55; C153 6.40 0.03 20.03; N154 6.91 -0.98 17.81; C155 7.51 -2.20 18.30; H156 6.05 2.79 18.88; H157 4.44 1.98 18.91; H158 5.00 2.80 17.47; H159 5.37 0.09 20.38; H160 6.88 -0.85 20.46; H161 6.91 0.93 20.39; H162 6.80 -2.79 18.87; H163 8.41 -1.99 18.90; H164 7.83 -2.79 17.45"}, {"state": "H(Me₂amd)", "formula": "C₄H₁₀N₂", "other_starts_relaxed_by_dft_lie_higher_by_eV": [0.05], "bonded_neighbours_Å": {"H1": "N2 1.00"}, "bader_charges_e": {"H1": 0.39, "N6": -1.24}}, {"state": "HF", "formula": "HF", "bonded_neighbours_Å": {"H1": "F2 0.92"}, "bader_charges_e": {"H1": 0.72, "F2": -0.72}}, {"state": "the surface without its Sn atom and 4 F", "formula": "Sn₂₉F₁₁₆", "other_starts_relaxed_by_dft_lie_higher_by_eV": [0.0, 0.07, 0.16], "bonded_neighbours_Å": {"F82": "Sn4 1.90", "F78": "Sn21 1.90", "F77": "Sn10 1.86", "F79": "Sn20 1.90", "Sn21": "F113 1.88, F78 1.90, F114 1.92, F123 2.08, F112 2.10, F143 2.13", "Sn15": "F92 1.86, F93 1.88, F102 2.00, F124 2.01, F91 2.04", "Sn10": "F77 1.86, F70 1.88, F67 2.00, F68 2.01, F69 2.04", "Sn20": "F105 1.89, F79 1.90, F111 2.02, F75 2.03, F99 2.04, F110 2.04"}, "gap_eV": {"r²SCAN+rVV10": 3.42, "HSE06-D3(BJ)": 4.88}, "dipole_e_Å": 0.05, "positions_Å": "Sn10 7.72 16.62 15.20; Sn15 5.11 9.08 15.18; Sn20 5.14 15.41 11.73; Sn21 2.71 14.12 15.61; F77 7.22 15.30 16.40; F78 4.50 13.52 15.63; F79 5.30 15.49 13.62; F82 8.34 12.18 15.63"}, {"state": "SnF₃(Me₂amd)", "formula": "SnC₄H₉N₂F₃", "bonded_neighbours_Å": {"Sn1": "F3 1.91, F2 1.91, F4 1.92, N5 2.12, N9 2.18, C7 2.59"}, "bader_charges_e": {"Sn1": 2.59, "F2": -0.72, "F3": -0.72, "F4": -0.73, "N5": -1.34, "N9": -1.34}, "homo_lumo_gap_eV": {"r²SCAN+rVV10": 4.26, "HSE06-D3(BJ)": 5.17}, "positions_Å": "Sn1 10.49 7.62 8.95; F2 11.33 9.13 8.13; F3 10.50 6.14 7.75; F4 11.95 7.08 10.08; N5 9.12 7.75 10.55; C6 9.06 7.53 11.97; C7 8.10 8.16 9.78; C8 6.75 8.44 10.33; N9 8.46 8.26 8.52; C10 7.60 8.68 7.43; H11 10.05 7.23 12.31; H12 8.35 6.74 12.24; H13 8.79 8.45 12.52; H14 6.82 9.22 11.10; H15 6.06 8.77 9.56; H16 6.35 7.55 10.81; H17 7.23 9.70 7.58; H18 6.76 8.01 7.29; H19 8.19 8.68 6.52"}, {"state": "SnF₄", "formula": "SnF₄", "bonded_neighbours_Å": {"Sn1": "F5 1.88, F4 1.88, F2 1.88, F3 1.88"}, "bader_charges_e": {"Sn1": 2.72, "F5": -0.68}}]}, "run_times": ["r²SCAN+rVV10 relaxation in our DFT code, with the learned potential PET-MAD choosing the steps, 11 runs (145 to 164 atoms): 55 to 123 s each on 16 vCPUs (AMD EPYC).", "r²SCAN+rVV10 single point in our DFT code, with a search for lower electronic states, 11 runs (145 to 164 atoms): 74 to 312 s each on 16 vCPUs (AMD EPYC, AMD EPYC 9755, Intel Xeon).", "search for low forms with the learned potential PET-MAD and D3(BJ), 5 runs (145 to 164 atoms): 1,946 to 8,498 s each on 16 vCPUs (AMD EPYC, Intel Xeon).", "search for low forms with the learned potential PET-MAD and D3(BJ) (150 atoms): 3,029 s on 32 vCPUs (AMD EPYC).", "rev-vdW-DF2 single point in our DFT code, with a search for lower electronic states, 4 runs (145 to 164 atoms): 54 to 846 s each on 16 vCPUs (AMD EPYC, Intel Xeon).", "RPBE single point in our DFT code, with a search for lower electronic states, 4 runs (145 to 164 atoms): 41 to 105 s each on 16 vCPUs (AMD EPYC).", "HSE06-D3(BJ) single point in our DFT code, with a search for lower electronic states, 2 runs (145 to 150 atoms): 19 to 20 s each on one H200.", "ωB97M-V single point in our DFT code, with a search for lower electronic states, 2 runs (145 to 150 atoms): 34 to 40 s each on one H200.", "HSE06-D3(BJ) single point in our DFT code, with a search for lower electronic states (164 atoms): 21 s on one H100.", "search for a molecule's low forms with the learned potential OrbMol-v2, 4 runs (2 to 19 atoms): 13 to 83 s each on 8 vCPUs (AMD EPYC).", "r²SCAN+rVV10 relaxation of a molecule in our DFT code, with the learned potential OrbMol-v2 choosing the steps, 5 runs (2 to 19 atoms): 12 to 58 s each on 16 vCPUs (AMD EPYC).", "r²SCAN+rVV10 single point of a molecule in our DFT code, with a search for lower electronic states, 4 runs (2 to 16 atoms): 32 to 47 s each on 8 vCPUs (AMD EPYC).", "rev-vdW-DF2 single point of a molecule in our DFT code, with a search for lower electronic states, 3 runs (2 to 16 atoms): 18 to 47 s each on 8 vCPUs (AMD EPYC).", "RPBE single point of a molecule in our DFT code, with a search for lower electronic states, 3 runs (2 to 16 atoms): 9 to 29 s each on 8 vCPUs (AMD EPYC).", "HSE06-D3(BJ) single point of a molecule in our DFT code, with a search for lower electronic states (16 atoms): 27 s on 16 vCPUs (AMD EPYC).", "ωB97M-V single point of a molecule in our DFT code, with a search for lower electronic states (16 atoms): 129 s on 16 vCPUs (AMD EPYC).", "HSE06-D3(BJ) single point of a molecule in our DFT code, with a search for lower electronic states (2 atoms): 19 s on 8 vCPUs (AMD EPYC).", "ωB97M-V single point of a molecule in our DFT code, with a search for lower electronic states (2 atoms): 66 s on 8 vCPUs (AMD EPYC).", "r²SCAN+rVV10 single point of a molecule in our DFT code, with a search for lower electronic states (19 atoms): 48 s on 16 vCPUs (Intel Xeon).", "rev-vdW-DF2 single point of a molecule in our DFT code, with a search for lower electronic states (19 atoms): 30 s on 16 vCPUs (AMD EPYC).", "RPBE single point of a molecule in our DFT code, with a search for lower electronic states (19 atoms): 18 s on 16 vCPUs (AMD EPYC).", "HSE06-D3(BJ) single point of a molecule in our DFT code, with a search for lower electronic states (19 atoms): 11 s on one H100.", "ωB97M-V single point of a molecule in our DFT code, with a search for lower electronic states (19 atoms): 25 s on one H100.", "HSE06-D3(BJ) single point of a molecule in our DFT code, with a search for lower electronic states (5 atoms): 10 s on one H200.", "ωB97M-V single point of a molecule in our DFT code, with a search for lower electronic states (5 atoms): 13 s on one H200.", "HSE06-D3(BJ) single point in our DFT code, with a search for lower electronic states (145 atoms): 587 s on 16 vCPUs (Intel Xeon 6975P-C).", "ωB97M-V single point in our DFT code, with a search for lower electronic states (145 atoms): 1,337 s on 16 vCPUs (AMD EPYC).", "r²SCAN+rVV10 single point of the bulk crystal in our DFT code, with a search for lower electronic states (5 atoms): 7 s on 16 vCPUs (AMD EPYC).", "rev-vdW-DF2 single point of the bulk crystal in our DFT code, with a search for lower electronic states (5 atoms): 5 s on 16 vCPUs (AMD EPYC).", "RPBE single point of the bulk crystal in our DFT code, with a search for lower electronic states (5 atoms): 6 s on 16 vCPUs (AMD EPYC).", "HSE06-D3(BJ) single point of the bulk crystal in our DFT code, with a search for lower electronic states (5 atoms): 16 s on one H200.", "ωB97M-V single point of the bulk crystal in our DFT code, with a search for lower electronic states (5 atoms): 18 s on one H100."]}